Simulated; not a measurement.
{"formula": "MgHf3Zr4N8", "space_group": "R-3m", "property": "plasma frequency and Fermi velocity", "method": {"name": "r²SCAN", "program": "The DFT code and BoltzTraP2 26.3.1", "known_error": "In our tests on 28 metals, its plasma frequencies missed the measured ones by 13% in the median and were mostly too high, most of all in the magnets Fe and FeSn, at 1.7 and 2.6 times the measured."}, "notes": ["BoltzTraP2 interpolated the bands from 6644 irreducible k-points. The sums over the Fermi surface are at 300 K, without spin–orbit coupling. The plasma frequency is Drude's, unscreened. All electrons are taken to have one mean free path λ, which isn't calculated. Correlations that make electrons heavier are left out."], "structure": {"cell": {"a": 6.406, "c": 15.786}, "sites": [["Mg", "3a", 0, 0, 0], ["Hf", "9e", 0.5, 0, 0], ["Zr", "3b", 0, 0, 0.5], ["Zr", "9d", 0.5, 0, 0.5], ["N", "6c", 0, 0, 0.2534], ["N", "18h", 0.167, 0.833, 0.5865]], "relaxed_in": "r²SCAN", "starting_structure": "a calculated one from the Alexandria database"}, "values": {"plasma_frequency_eV": 5.97, "rms_fermi_velocity_1e5_m_per_s": 7.55, "resistivity_times_mean_free_path_1e-16_ohm_m2": 11.1, "lowest_plasma_frequency_eV": 5.5, "highest_plasma_frequency_eV": 6.18, "resistivity_times_mean_free_path_along_best_axis_1e-16_ohm_m2": 10.4, "resistivity_times_mean_free_path_along_worst_axis_1e-16_ohm_m2": 13.1}, "ground_state": {"method": "r²SCAN", "program": "dft", "energy_above_hull_meV_per_atom": 36, "magnetic_order": "none"}, "notes_on_the_results": {"notes": ["The plasma frequency is 6.18 eV in the ab plane and 5.50 along c, with a root mean square of 5.97. On their own k-mesh, these sums have 0.28 states per eV and atom at the Fermi level.", "The resistivity times λ is 10.4 × 10⁻¹⁶ Ω m² in the ab plane and 13.1 along c, with a harmonic mean of 11.1."]}, "run_times": {"this_property": ["r²SCAN single point with band energies, 16 runs (16 atoms, 6×6×6 k-mesh): from 11 s (bands at 49 k-points) to 91 s (bands at 1,329 k-points) on 16 vCPUs, summing to 11 min.", "BoltzTraP2, band interpolation and Boltzmann transport, 5 runs (16 atoms): from 5 s (5 bands, 49 irreducible k-points) to 40 s (6 bands, 2,255 irreducible k-points) on 4 vCPUs (AMD EPYC), summing to 69 s.", "BoltzTraP2, band interpolation and Boltzmann transport (16 atoms, 6 bands, 6,644 irreducible k-points): 3.0 min on 32 vCPUs (AMD EPYC).", "Together these used 4.6 vCPU-hours."]}}